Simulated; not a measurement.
{"formula": "Cs3Ce3SnS8", "space_group": "R-3m", "property": "band gap", "method": {"name": "HSE06, without phonons or spin–orbit coupling", "program": "dft", "known_error": "We have no test on such magnets, and in our tests on 44 magnetic insulators of 3d metals HSE06 missed the measured gap by 0.7 eV on average."}, "notes": ["HSE06 with spin–orbit coupling isn't set up here for magnets.", "Spin–orbit coupling, which is left out, splits a partly filled f shell, and may change this gap markedly.", "The remaining notes are on the crystal's structure and ground state.", "r²SCAN leaves the 4f electron of trivalent Ce at the Fermi level, which can make an insulator a metal. A partly filled 4f shell has several states in r²SCAN, and a calculation can end in one that is up to 0.1 eV per atom above the lowest.", "r²SCAN+rVV10 can give a metal moments that are too large, or that the real one lacks, and can choose the wrong order."], "caution": "Some of these results are doubtful; see the notes after them.", "values": {"band_gap_eV": 0.74, "gap_type": "direct", "valence_top_at": "Γ", "conduction_bottom_at": "Γ", "least_direct_gap_eV": 0.74, "band_gap_with_spin_orbit_eV": null, "sizes_of_the_largest_moments_within_atomic_spheres_μB": {"Ce": 0.98}}, "structure": {"cell": {"a": 8.247, "c": 24.443}, "sites": [["Cs", "9d", 0.5, 0, 0.5], ["Ce", "9e", 0.5, 0, 0], ["Sn", "3a", 0, 0, 0], ["S", "6c", 0, 0, 0.2713], ["S", "18h", 0.175, 0.825, 0.6074]], "relaxed_in": "r²SCAN+rVV10", "starting_structure": "a calculated one from the Alexandria database"}, "ground_state": {"method": "r²SCAN+rVV10", "program": "dft", "energy_above_hull_meV_per_atom": 58, "band_gap_eV": 0.0, "band_gap_with_spin_orbit_eV": 0.0, "magnetic_order": "ferromagnetic", "kind_of_order_is_decided_in_this_method": false}, "notes_on_the_results": {"notes": ["Both edges belong to the majority spin.", "HSE06's run for the gap ends with other moments than the ground state's: the net moment per formula unit goes from 2.42 to 3.00 μB.", "The structure was relaxed as a metal's, since r²SCAN+rVV10 leaves it no gap.", "The remaining notes are on the crystal's structure and ground state.", "The magnetic order is undecided, since the lowest states are too close to rank with confidence.", "The magnetic order is in doubt, since the runs that ranked the orders may have filled the orbitals differently."]}, "run_times": {"this_property": ["HSE06 single point with band energies, with its SCF unconverged, 2 runs (15 atoms, 36 k-points, spin-polarised): 91 s (bands at 5 k-points) and 1.8 min (bands at 13 k-points) on 32 vCPUs (Intel Xeon).", "HSE06 single point with band energies, 3 runs (15 atoms, 36 k-points, spin-polarised): from 8.7 min (bands at 13 k-points) to 19 min (bands at 5 k-points) on 32 vCPUs (Intel Xeon), summing to 44 min.", "PBEsol+U single point, with its SCF unconverged, 2 runs (15 atoms, 9 k-points, spin-polarised): 7.3 to 9.4 min each on 4 vCPUs (Intel Xeon).", "PBEsol+U single point (15 atoms, 9 k-points, spin-polarised): 1.8 min on 16 vCPUs (AMD EPYC).", "PBEsol+U single point (15 atoms, 9 k-points, spin-polarised): 26 s on 4 vCPUs (Intel Xeon).", "PBEsol+U search for the lowest filling of the orbitals (15 atoms, 9 k-points, spin-polarised, light settings): 73 s on 4 vCPUs (Intel Xeon).", "Together these used 27 vCPU-hours."]}}